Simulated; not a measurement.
{"material": "amorphous Al₅₉B₂₅Ti₁₆ oxide", "family": "silicate glasses and oxynitrides", "design": {"base": "Al", "second": "Ti", "second_percent": 16, "third": "B", "third_percent": 25, "fourth": null, "fourth_percent": 0, "nitrogen": 0}, "nominal_atomic_percent": {"Al": 22.87, "B": 9.69, "O": 61.24, "Ti": 6.2}, "method": "The learned potential PET-MAD-S 1.6 cooled 6 melts of about 98 atoms (starting temperature 3300 to 3900 K) at 90 to 110 K/ps, with its pressure corrected to DFT's, to 45% of their starting temperature, and then to 300 K in a few ps. r²SCAN+rVV10 then relaxed each glass's atoms and volume at 0 K. Springs kept the hot anions from pairing. So fast a quench leaves more disorder than a real glass has, and the composition may really crystallise or unmix. VASP then calculated the cells in r²SCAN+rVV10 at one k-point, without spin. A cell counts as relaxed if no force is over 0.15 eV/Å. A learned potential proposes how the ions follow a strain or a field, and directions in which it slides are pinned. That can leave one cell's modulus a fifth too high. The moduli are Voigt's averages, an upper bound. Neighbours are counted within 1.32 times the cation's usual distance to its three nearest anions, and their means are over the cations. The mean bond length averages each kind of bond's median. The formation energy is from the elements' crystals and molecules, whose runs had their own cutoff and k-meshes, with no correction. The electrons' responses are plain r²SCAN's. The spectrum is of independent electrons on a finer mesh, with the empty bands raised by HSE06's shift. Tauc's line is fitted where α is 30,000 to 200,000 per cm, and no gap is given where it ends well below the cells' lowest transitions. The index is at 633 nm, from ε∞ in a finite field, with that spectrum's dispersion.", "check_against_measurements": {"summary": "Against measurements on dense films and bulk glasses of oxides and oxynitrides, this method's mean error, and its root-mean-square error in a change, were: density 1% low and 5% (45 cases); Young's modulus 18% low and 21% (29 cases); index 1% high and 3% (34 cases); dielectric constant κ 3% low and 37% (76 cases); Tauc gap 13% low and 23% (31 cases, and 1 with no value). Over amorphous materials of all sorts, they were 1% high and 2% for 50 bond lengths, and 1% high and 13% for 53 coordination numbers. No formation energy or thermal conductivity was compared.", "properties": {"density": {"bar": "met", "least_change_taken_as_resolved": "12%"}, "Young's modulus": {"bar": "missed, with an error in a change of 21% (23% among films), against a bar of 11% and 64% for predicting no change", "least_change_taken_as_resolved": "26%"}, "refractive index": {"bar": "missed, with an error in a change of 4.1% among films, against a bar of 3.5% and 19% for predicting no change", "least_change_taken_as_resolved": "7%"}, "dielectric constant κ": {"bar": "missed, with an error in a change of 37% (45% among films), against a bar of 15% and 90% for predicting no change", "least_change_taken_as_resolved": "57%"}, "Tauc gap": {"bar": "missed, with an error in a change of 23%, against a bar of 9% and 39% for predicting no change", "least_change_taken_as_resolved": "26%"}, "mean bond length": {"bar": "missed, with an error in a change of 2.7% among films, against a bar of 2% and 22% for predicting no change", "least_change_taken_as_resolved": "4%"}, "mean coordination number": {"bar": "missed, with an error in a change of 13% (15% among films), against a bar of 10% and 69% for predicting no change", "least_change_taken_as_resolved": "17%"}}}, "density_g_per_cm3": {"mean": 3.002, "standard_error": 0.046, "cells": 6}, "youngs_modulus_gpa": {"mean": 119.533, "standard_error": 8.191, "cells": 6}, "refractive_index": {"mean": 1.758, "standard_error": 0.012, "cells": 4}, "static_dielectric_constant": {"mean": 9.007, "standard_error": 0.374, "cells": 4}, "tauc_gap_ev": {"mean": 4.36, "standard_error": 0.117, "cells": 4}, "mean_coordination": {"mean": 4.38, "standard_error": 0.053, "cells": 6}, "mean_bond_length_angstrom": {"mean": 1.759, "standard_error": 0.004, "cells": 6}, "formation_energy_ev_per_atom": {"mean": -3.047, "standard_error": 0.007, "cells": 6}, "reuss_lower_bound_on_youngs_modulus_gpa": 106.368, "neighbours": {"Al": {"O": {"number": 4.652, "median_distance_angstrom": 1.815}}, "B": {"O": {"number": 3.193, "median_distance_angstrom": 1.394}}, "O": {"Al": {"number": 1.735, "median_distance_angstrom": 1.815}, "B": {"number": 0.503, "median_distance_angstrom": 1.394}, "Ti": {"number": 0.533, "median_distance_angstrom": 1.923}}, "Ti": {"O": {"number": 5.216, "median_distance_angstrom": 1.923}}}, "spectrum": {"note": "Near and below the gap it includes the defect states that so fast a quench leaves.", "photon_energy_ev": [3.4, 3.9, 4.4, 4.9, 5.4, 5.9, 6.4, 6.9, 7.4], "epsilon_2": [0.0, 0.001, 0.037, 0.189, 0.524, 1.022, 1.403, 1.448, 1.543]}, "notes_on_the_results": {"remarks": ["HSE06's highest filled and lowest empty levels at Γ, which may be a defect's, lie 4.52, 4.03, 4.04, 4.40 eV apart in the cells. It puts the six levels on each side of the gap 1.33 eV further apart, on average, than r²SCAN does.", "Tauc's line is fitted to the cells' mean r²SCAN spectrum of independent electrons, raised by that much, where α is 30,000 to 200,000 cm⁻¹. α first reaches 10,000 cm⁻¹ at 4.60 eV and 100,000 cm⁻¹ at 5.65 eV.", "The cells' own indices are 1.737, 1.742, 1.789, 1.765, and those cells' mean density is 3.046 g/cm³."]}, "run_times": ["melt and quench on the learned potential PET-MAD-S 1.6 (with VASP's single points, to correct its pressure), 6 runs (98 to 101 atoms): 4,385 to 7,080 s each on 4 vCPUs (AMD EPYC).", "r²SCAN+rVV10 relaxation in VASP, 6 runs (98 to 101 atoms): 279 to 1,692 s each on 16 vCPUs (AMD EPYC, Intel Xeon).", "r²SCAN response to a field in VASP, 4 runs (98 atoms): 809 to 1,149 s each on 16 vCPUs (AMD EPYC, Intel Xeon).", "r²SCAN+rVV10 force constants in VASP, 4 runs (98 atoms): 535 to 998 s each on 16 vCPUs (AMD EPYC, Intel Xeon).", "r²SCAN+rVV10 elastic constants in VASP, 6 runs (98 to 101 atoms): 715 to 1,029 s each on 16 vCPUs (AMD EPYC, Intel Xeon).", "HSE06 levels in VASP, 4 runs (98 atoms): 109 to 138 s each on 16 vCPUs (AMD EPYC).", "r²SCAN optical spectrum in VASP, 4 runs (98 atoms): 400 to 608 s each on 16 vCPUs (AMD EPYC, Intel Xeon)."]}